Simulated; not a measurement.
{"material": "amorphous SiO₂/largely crystalline HfO₂ with an oxide layer of Cs, at 3.6×10¹⁴ cations/cm²", "family": "thinner and thicker dipole layers between amorphous silica and largely crystalline hafnia", "design": {"dopant": "Cs", "codopant": null, "share": 50, "cations": 4}, "added_cations_1e14_per_cm2": {"Cs": 3.63}, "method": "Learned potentials made this structure. NEP89 quenched the two films, and PET-MAD relaxed them, and then, with every mass set to 25 u, melted the middle of the stack at 5000 K, held it at 3200 K for 4.5 ps, cooled it to 1400 K in 9 ps and then to 100 K, and relaxed it. r²SCAN in our DFT code at 500 eV (PAW, Γ point, dipole correction) then relaxed it for up to 12 steps, towards 0.12 eV/Å. Atoms tagged 0 stayed where the potentials put them, and those tagged 2 moved as one body. The undoped stacks' and crystalline oxides' values were calculated beforehand in our DFT code, with the same PAW files. A threshold shift is the vacuum step of a blank, which is the same stack with a layer of HfO₂, less this stack's. The blank's layer has as many cations as this one. What HSE06 adds to the blank is taken from a blank with eight. No cell was tested for whether bonds still join the silica to the hafnia.", "check_against_measurements": {"summary": "At these doses this method failed its check, on La, Al and Y. With 4 cations their shifts from the blank were 0.165 V off (root mean square), where predicting no shift gives 0.166, and with 12 they were 0.37 V off, against 0.29. From the stack with no layer, which wasn't the check's zero, they were 0.05 and 0.20 V off. At both doses the three came out in the measured order, and differences between them were 0.04 and 0.31 V off, against 0.26 and 0.47 for predicting none. The measured values were interpolated or scaled from other doses. The other elements, and the gap, thickness and energy, are unchecked.", "properties": {}}, "limits": "There is no silicon channel, gate metal or fixed charge, and the layer was put at the interface by hand. The potentials have no explicit long-range electrostatics. PET-MAD's energies favour large dipoles more than r²SCAN's do, so it probably exaggerates differences between layers. The slab's free faces can set its gap. The melt's height is fixed by an assumed volume for each oxide, which the added thickness mostly repeats.", "zero_of_the_shifts": "The blank only adds HfO₂ to HfO₂, which should shift nothing, yet its vacuum step lies 0.21 ± 0.05 V from that of the stack with no layer, for an unknown cause. So the zero of these shifts is unsure by about that much, and those from the blank were mostly more negative than the measured ones.", "cells": 126, "threshold_shift_V": {"mean": -1.535, "standard_error": 0.116}, "added_thickness_angstrom": {"mean": 2.045, "standard_error": 0.032}, "slab_gap_r2SCAN_plus_HSE06_opening_eV": {"mean": 4.231, "standard_error": 0.068}, "energy_per_cation_from_crystalline_oxide_eV": {"mean": -2.216, "standard_error": 0.062}, "single_cells_shifts_V": [-2.79, -1.71, -1.64, -0.18, -2.49, -1.06, -0.66, -1.79, -0.67, -2.87, -1.93, -1.46, -1.6, -1.19, -2.6, -1.75, -2.34, -2.46, 0.93, -2.03, 0.3, -3.89, -1.82, -2.24, -1.12, -1.56, -2.48, -2.52, -2.74, -1.47, -0.64, -0.37, -2.43, -1.42, -0.87, -0.05, -0.36, -1.29, -1.83, -4.7, -4.54, -1.57, -2.96, -2.64, -3.11, -1.41, -4.57, -2.32, -1.5, -2.54, -2.75, -3.16, -0.61, -2.32, -0.87, -1.53, -1.14, -1.14, 0.11, -1.76, -0.26, -2.46, -0.65, -0.65, -1.76, -1.41, -2.88, -2.21, -0.63, -0.82, -0.48, -0.88, 0.47, -0.07, -0.79, 0.79, -0.83, -2.16, -2.55, -1.31, 2.03, 1.03, -0.13, -0.64, -2.14, -0.64, -1.17, -1.95, -0.46, -1.21, 1.14, -0.19, -1.16, -0.05, -1.12, -0.26, -4.72, -4.7, -0.66, -2.42, -1.02, -2.59, -2.61, -2.17, -1.76, -1.98, -0.53, -1.98, -4.2, -2.67, -1.65, -1.79, -0.53, -2.51, -0.2, -2.01, -0.86, -2.19, -1.05, -2.93, -2.68, -2.8, -0.17, -3.8, 0.69, 1.68], "report": "Means over 126 cells, each ± its standard error. Learned potentials melted, quenched and relaxed them, and r²SCAN relaxed their middles further.\nLeft out: 1 because the gap was under 0.2 eV; 1 because an atom of the melt reached an outer face.\nThreshold shift from the blank: −1.54 ± 0.12 V. Single cells scatter by 1.30 V, with quartiles of −2.46, −1.55 and −0.65 V.\nThat is a dipole of −1.12 ± 0.08 D for each added cation, counted positive where the hafnia's side is positive.\nFrom the stack with no layer, the shift would be −1.32 ± 0.11 V. At this dose that zero came nearer the measurements, on the three elements that were compared.\nFormal ionic charges on the same atoms, with no electronic screening, would give −3.13 ± 0.40 V from the blank.\nIn 4 of the cells, HSE06 at fixed atoms moves the shift by −0.03 ± 0.02 V. That isn't included.\nNo measured shift was compared for Cs.\nCs: effective coordination number 6.0, with Cs–O bonds of 3.11 Å. Of its oxygens, 55% also bind Si and 54% Hf. Its depths have a standard deviation of 1.4 Å.\nAgainst the stack with no layer, Si–O–Si bridges change by +2.4 ± 0.1 a cell, and oxygens on just one Si by −4.6 ± 0.3. Against the blank, whose HfO₂ itself opens about two bridges, they change by +4.0 ± 0.2 and −7.6 ± 0.3.\nThickness added to the stack with no layer: +2.04 ± 0.03 Å. The melt was held 1.95 Å taller, by an assumed 53.7 Å³ for each added cation with its oxygen, so this thickness mostly repeats an input.\nGap of the whole slab: 4.23 ± 0.07 eV, against 5.13 in the blank. It is r²SCAN's mean of 3.28 eV, plus the 0.95 eV that HSE06 adds in 4 of the cells.\nIn r²SCAN the highest filled state lies 94% on O, with 25% in the two unmelted outer layers. In r²SCAN the lowest empty state lies 57% on O, 22% on Hf, 15% on Si, 6% on Cs, with 47% in the two unmelted outer layers. A state's shares are as our DFT code divides it among the atoms, and another division would give other shares.\nEnergy to take in a cation from Cs₂O (space group 166, relaxed in r²SCAN in VASP): −2.22 ± 0.06 eV. It includes what the fast quench leaves in the glass.\nThe blank's layer has as many cations as this one. What HSE06 adds to the blank is taken from a blank with eight. No cell was tested for whether bonds still join the silica to the hafnia.\nr²SCAN's root mean square force on the melted atoms was 0.32 eV/Å before it relaxed them. The largest force left in a cell has a median of 0.10 eV/Å, and is at most 1.96.", "run_times": ["melt and quench of 2 cells with the learned potential PET-MAD, 64 runs (150 atoms): 2,106 to 4,467 s each on 4 vCPUs (AMD EPYC, Intel Xeon).", "r²SCAN relaxation in our DFT code, 127 runs (150 atoms): 109 to 1,030 s each on 16 vCPUs (AMD EPYC, Intel Xeon).", "HSE06 single point in our DFT code, 4 runs (150 atoms): 405 to 669 s each on 16 vCPUs (AMD EPYC, Intel Xeon)."]}